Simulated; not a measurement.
{"formula": "Ba2VN3", "space_group": "Cmce", "property": "point defect", "of": {"defect": "Ni on V's site"}, "method": {"name": "HSE06 supercell at one k-point, with the atoms held where r²SCAN left them after a search in PBEsol, and corrected for its size", "program": "VASP 6.6.1, with our DFT code for the band gap and the permittivities, and pydefect 0.10.1 for the correction", "known_error": "Twelve levels of V to Ni in five semiconductors, none an oxide or halide, lay 0.2 eV too near the valence band on average and up to 0.75."}, "notes": ["Charges from +3 to −4 were calculated, in a supercell of 72 atoms whose images lie 10.6 Å apart. There, at one mean-value k-point, away from Γ, VASP relaxed 41 defect structures with PBEsol, and then, with r²SCAN, the best at each charge that the defect held. A relaxation stops, often at its first step in the second functional, once it is predicted to gain under 4 meV more in the first or 8 meV in the second, and that gain is counted. One that runs out of steps may have up to 50 meV left. The size correction (after Kumagai and Oba) uses a static permittivity of 18 to 26 by axis.", "Where Ni has a partly filled d or f shell, its levels are less sure, since its structures and spins come from semilocal functionals, and a hybrid too can misplace such a shell.", "Only the nearest neighbours are listed, so longer bonds may be left out.", "The remaining notes are on the crystal's structure and ground state.", "The gap in r²SCAN is typically 20 to 30% too narrow, by our tests."], "caution": "Some of these results are doubtful; see the notes after them.", "structure": {"cell": {"a": 5.885, "b": 11.576, "c": 12.998}, "sites": [["Ba", "8f", 0, 0.0558, 0.1456], ["Ba", "8f", 0, 0.1411, 0.5775], ["V", "8f", 0, 0.245, 0.3321], ["N", "8e", 0.25, 0.277, 0.25], ["N", "8f", 0, 0.0961, 0.3658], ["N", "8f", 0, 0.1665, 0.9426]], "relaxed_in": "r²SCAN", "starting_structure": "a calculated one from the Materials Project"}, "values": {"host_band_gap_eV": 2.4, "stable_charges": [2, 1, 0, -1, -2, -3], "transition_levels": [{"charges": "+2/+1", "above_valence_band_eV": 0.39, "below_conduction_band_eV": 2.01}, {"charges": "+1/0", "above_valence_band_eV": 1.47, "below_conduction_band_eV": 0.93}, {"charges": "0/-1", "above_valence_band_eV": 1.58, "below_conduction_band_eV": 0.82}, {"charges": "-1/-2", "above_valence_band_eV": 1.73, "below_conduction_band_eV": 0.67}, {"charges": "-2/-3", "above_valence_band_eV": 1.98, "below_conduction_band_eV": 0.42}]}, "ground_state": {"method": "r²SCAN", "program": "our DFT code", "energy_above_hull_meV_per_atom": 0, "magnetic_order": "none"}, "notes_on_the_results": {"notes": ["VASP then ran HSE06 on seven of the defect's structures and on the perfect cell, with the atoms held. Those are the states that were stable in r²SCAN or might become so, with any other spin that lay lowest in PBEsol but that neither of the two could hold, and the hybrid hasn't tested any other charge. The valence-band top is the perfect cell's highest level, moved by r²SCAN's step from its k-point to the true top, and the gap of 2.4 eV is HSE06's by our DFT code.", "As the Fermi level rises through the gap, the defect's charge goes from +2 to +1, then 0, then −1, then −2, then −3. (+2/+1) lies 0.39 eV above the valence-band top and 2.01 eV below the conduction-band bottom. (+1/0) lies 1.47 eV above the valence-band top and 0.93 eV below the conduction-band bottom. (0/−1) lies 1.58 eV above the valence-band top and 0.82 eV below the conduction-band bottom. (−1/−2) lies 1.73 eV above the valence-band top and 0.67 eV below the conduction-band bottom. (−2/−3) lies 1.98 eV above the valence-band top and 0.42 eV below the conduction-band bottom.", "Counting from the valence-band top, the study from r²SCAN's energies, in the same gap, has (+2/+1) at 0.44 eV; (+1/0) at 1.54 eV; (0/−2) at 1.69 eV; (−2/−3) at 2.24 eV.", "At a charge of −3, with two unpaired electrons and 79% of the atoms' spin on one Ni, it has 4 N at 1.91 to 2.10 Å, where V had 4 N at 1.76 to 1.86 Å. At a charge of −2, with three unpaired electrons and 62% of the atoms' spin on one Ni, it has 4 N at 1.88 to 1.97 Å, where V had 4 N at 1.76 to 1.86 Å. At a charge of −1, with two unpaired electrons and 57% of the atoms' spin on two N, it has 4 N at 1.89 to 1.93 Å, where V had 4 N at 1.76 to 1.86 Å, and lies 0.5 Å off the site, and one N atom has moved 3.3 Å off its site, and two N have formed a bond of 1.28 Å. At a charge of 0, with one unpaired electron and 73% of the atoms' spin on one Ni and two N, it has 3 N at 1.68 to 1.84 Å, where V had 4 N at 1.76 to 1.86 Å (of which 1 N is now 2.90 Å away), and one N atom has moved 2.7 Å off its site, and two N have formed a bond of 1.23 Å. At a charge of +1, it has 3 N at 1.67 to 1.81 Å, where V had 4 N at 1.76 to 1.86 Å (of which 1 N is now 2.77 Å away), and one N atom has moved 2.6 Å off its site, and two N have formed a bond of 1.21 Å.", "At a charge of +1, HSE06 leaves a force of 1.2 eV/Å, net of any in the perfect cell, on an atom, so that state might gain up to some tenths of an eV by relaxing.", "The charges 0 and −1 are stable by 0.07 eV at most, which is within this method's error, so they may not all be stable. HSE06 often makes so wide a gap too narrow, by a few tenths of an eV or, in the widest, by over 2 eV, so levels may lie further from one edge or both than is given, and one just inside the true gap may be missed.", "The remaining notes are on the crystal's structure and ground state.", "Learned potentials relaxed some other structures of this formula and put them higher, and DFT didn't calculate them, so one may still be lower."]}, "run_times": {"this_property": ["Our DFT code, r²SCAN single point (24 atoms, 24 k-points): 13 s on 4 vCPUs (AMD EPYC).", "Our DFT code, HSE06 single point with band energies (24 atoms, 24 k-points, bands at 1 k-point): 3.1 min on 16 vCPUs (AMD EPYC).", "Our DFT code, r²SCAN single point with band energies (24 atoms, 75 k-points, bands at 4 k-points): 8 s on 16 vCPUs (AMD EPYC).", "Our DFT code, r²SCAN DFPT Γ-point phonons, permittivity and Born charges with their ground state (24 atoms, 48 k-points, further k-points of its own for the field's response): 1.9 min on 16 vCPUs (AMD EPYC).", "pydefect, finite-size charge corrections, 55 runs: 2 to 3 s each on 4 vCPUs, summing to 2.3 min.", "Its runs, timed or not, include those on the perfect crystal, and the semilocal search for the defect's structures."]}}